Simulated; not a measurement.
{"formula": "CaLaPS", "space_group": "R3m", "property": "dielectric response", "method": {"name": "r²SCAN perturbation theory for the field, and r²SCAN+rVV10 finite displacements for the vibrations, at 0 K", "program": "dft", "known_error": "In our tests against measurements, in r²SCAN, electronic permittivities of main-group and closed-shell compounds were typically 4% too high (65 crystals), and static ones under 20 were 4% off (85, mostly measured at room temperature)."}, "notes": ["In our tests on crystals that have gaps under 1.5 eV and no Pb or Bi, the electronic permittivity was up to 40% off.", "The indices and the reflectance, at normal incidence, hold well below the gap and above the vibrations, and the polarisability is by Clausius and Mossotti's relation. A single permittivity is a mean over directions, and the single index and the reflectance follow from the mean electronic permittivity. The principal indices are listed lowest first, and the birefringence is their spread.", "Tensors have x along a and y in the plane of a and b, and a Born tensor is that of the atom at its site's listed position, with a row for each direction of the field.", "The listed frequencies are harmonic, at Γ and transverse, with each degenerate set given once. Stability away from Γ wasn't calculated.", "The static permittivity is for a cell that keeps its shape, so it leaves out any part from a piezoelectric strain.", "The remaining notes are on the crystal's structure and ground state.", "The gap in r²SCAN+rVV10 is typically 20 to 30% too narrow, by our tests."], "caution": "Some of these results are doubtful; see the notes after them.", "values": {"static_permittivity": 19.1, "electronic_permittivity": 7.58, "ionic_permittivity": 11.6, "refractive_index": 2.75, "principal_refractive_indices": [2.627, 2.813, 2.813], "birefringence": 0.187, "reflectance_below_the_gap": 0.218, "electronic_polarisability_Å3_per_formula_unit": 16.8, "static_permittivity_tensor": [[20.6, 0, 0], [0, 20.6, 0], [0, 0, 16.1]], "electronic_permittivity_tensor": [[7.91, 0, 0], [0, 7.91, 0], [0, 0, 6.9]], "born_charges_e": [{"site": "Ca", "mean": 2.43, "tensor": [[2.28, 0, 0], [0, 2.28, 0], [0, 0, 2.72]]}, {"site": "La", "mean": 3.96, "tensor": [[4.38, 0, 0], [0, 4.38, 0], [0, 0, 3.13]]}, {"site": "P", "mean": -3.51, "tensor": [[-3.82, 0, 0], [0, -3.82, 0], [0, 0, -2.87]]}, {"site": "S", "mean": -2.89, "tensor": [[-2.84, 0, 0], [0, -2.84, 0], [0, 0, -2.99]]}], "infrared_active_frequencies_cm-1": [125, 185, 193, 229, 229, 280], "permittivity_that_each_adds": [1.86, 3.32, 2.43, 0.46, 3.31, 0.16], "other_optical_frequencies_cm-1": [], "highest_polar_longitudinal_frequency_cm-1": 324}, "structure": {"cell": {"a": 4.196, "c": 20.209}, "sites": [["Ca", "3a", 0, 0, 0], ["La", "3a", 0, 0, 0.4949], ["P", "3a", 0, 0, 0.7492], ["S", "3a", 0, 0, 0.2504]], "relaxed_in": "r²SCAN+rVV10", "starting_structure": "a calculated one from the Alexandria database"}, "ground_state": {"method": "r²SCAN+rVV10", "program": "dft", "energy_above_hull_meV_per_atom": 77, "magnetic_order": "none"}, "notes_on_the_results": {"notes": ["The least direct gap is only 1.41 eV in r²SCAN+rVV10, whose gaps are usually too narrow, so the electronic permittivity and the figures that grow with it may be too large. In our tests r²SCAN's ε∞ was 7% above measurement in GaAs, but 29% in Cu₂O, whose band edge has d states.", "Of the 11.6 that the ions add to the mean permittivity, 3.32 comes from the vibration at 185 cm⁻¹ (kinetic energy 70% S and 29% Ca), 3.31 from that at 229 cm⁻¹ (84% P and 11% Ca) and 2.43 from that at 193 cm⁻¹ (60% S, 27% La and 13% P). The lowest vibration that adds 0.1 or more is at 125 cm⁻¹ (44% Ca, 39% La and 14% S), and adds 1.86. The polar vibrations' mean frequency, weighted by what each adds and taken over inverse squares, is 180 cm⁻¹.", "The lowest optical vibration's kinetic energy is 44% Ca, 39% La and 14% S, and the highest one's 74% P and 23% S."]}, "run_times": {"this_property": ["r²SCAN+rVV10 finite-difference Γ-point phonons with their ground state (4 atoms, 256 k-points): 12 s on 16 vCPUs (AMD EPYC).", "r²SCAN DFPT permittivity and Born charges with their ground state (4 atoms, 256 k-points, further k-points of its own for the field's response): 36 s on 4 vCPUs (AMD EPYC).", "Together these used 5.6 vCPU-minutes."]}}